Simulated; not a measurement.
{"series": "Loss of a proton from Zn(II) with n × 5-aminotetrazolate, at a net charge of +2 − n", "what_changes": "the number of ligands, n", "about": "These values are gathered from the members' own records, and the series may have further members that aren't given here. A pair of members is compared in the methods that have both. The methods disagree on it if two put it in opposite orders, each by more than any stated margin, and it's otherwise too close to tell if one is within that margin. Signs are counted likewise. A percentage is null where the mean size is within the margin. Agreement between methods doesn't show that they're right.", "quantities": [{"quantity": "pKa, with 12 outer waters", "methods_and_checks": ["Single points in def2-TZVPD and SMD water, with any CCSD(T) in a local approximation (DLPNO) and near its basis limit, on B3LYP-D4's structures and vibrations of the lowest forms that a learned potential proposed, at 25 °C. Any CCSD(T) has ωB97M-V's outer waters. All methods share their arrangements, which scatter by about 6 kJ/mol a solute, so small differences between members may be chance. Against 183 pKa values of complexes and oxoacids that were measured, or follow from measured constants, ωB97M-V's values with 12 outer waters were 1.6 powers of ten off on average (26% of their mean size), with a mean error of −0.3. The other methods' average misses were: PBE0-D3(BJ) 2.2, r²SCAN-D4 2.6, CCSD(T) 2.1 (on 81). Between like-charged cases that differ only in the ion or the ligand, the 1548 changes were off by 55% of their measured mean size, and 90% of the 1221 of a power of ten or more had the right sign. Within one oxidation state, the 563 changes were off by 80% of their measured mean size, and 85% of the 362 of a power of ten or more had the right sign. The check of ωB97M-V, whose marks were 2 powers of ten, 50% and 85%, was missed. "], "members": [{"member": "n = 1", "note": "[Zn(CH₂N₅)(H₂O)₅]⁺ ⇌ [Zn(CH₂N₅)(OH)(H₂O)₃] + H₂O + H⁺.", "ωB97M-V": 7.1, "PBE0-D3(BJ)": 3.8, "r²SCAN-D4": 4.3, "CCSD(T)": 5.6}, {"member": "n = 2", "note": "[Zn(CH₂N₅)₂(H₂O)₄] ⇌ [Zn(CH₂N₅)₂(OH)(H₂O)]⁻ + 2 H₂O + H⁺.", "ωB97M-V": 8.9, "PBE0-D3(BJ)": 4.7, "r²SCAN-D4": 6.4}], "agreement": {"margin": 0.5, "all methods": {"on_each_member's_sign": {"agree": 2, "disagree": 0}, "on_each_pair's_order": {"agree": 1, "disagree": 0}}, "PBE0-D3(BJ) against ωB97M-V": {"on_each_member's_sign": {"agree": 2, "disagree": 0}, "on_each_pair's_order": {"agree": 1, "disagree": 0}, "mean_difference": -3.75, "mean_absolute_difference_as_percent_of_the_mean_size": 46.9, "mean_absolute_difference_in_changes_between_members_as_percent_of_their_mean_size": 50.0}, "r²SCAN-D4 against ωB97M-V": {"on_each_member's_sign": {"agree": 2, "disagree": 0}, "on_each_pair's_order": {"agree": 1, "disagree": 0}, "mean_difference": -2.65, "mean_absolute_difference_as_percent_of_the_mean_size": 33.1, "mean_absolute_difference_in_changes_between_members_as_percent_of_their_mean_size": 16.7}}}, {"quantity": "pKa, with no outer waters", "methods_and_checks": ["Single points in def2-TZVPD and SMD water, with any CCSD(T) in a local approximation (DLPNO) and near its basis limit, on B3LYP-D4's structures and vibrations of the lowest forms that a learned potential proposed, at 25 °C. Each species' form was chosen by ωB97M-V, allowing for outer waters, and so needn't be its lowest without them, or in another method. Against 184 pKa values of complexes and oxoacids that were measured, or follow from measured constants, ωB97M-V's values with no outer waters were 3.7 powers of ten off on average (61% of their mean size), with a mean error of −1.6. The other methods' average misses were: PBE0-D3(BJ) 3.7, r²SCAN-D4 3.6, LC-ωPBE-D3(BJ) 3.8, CCSD(T) 4.3 (on 98). Between like-charged cases that differ only in the ion or the ligand, the 1583 changes were off by 91% of their measured mean size, and 87% of the 1256 of a power of ten or more had the right sign. Within one oxidation state, the 564 changes were off by 118% of their measured mean size, and 85% of the 363 of a power of ten or more had the right sign. The check of ωB97M-V, whose marks were 2 powers of ten, 50% and 85%, was missed. "], "members": [{"member": "n = 1", "note": "[Zn(CH₂N₅)(H₂O)₅]⁺ ⇌ [Zn(CH₂N₅)(OH)(H₂O)₃] + H₂O + H⁺.", "ωB97M-V": 7.1, "PBE0-D3(BJ)": 9.1, "r²SCAN-D4": 8.7, "LC-ωPBE-D3(BJ)": 8.8, "CCSD(T)": 7.3}, {"member": "n = 2", "note": "[Zn(CH₂N₅)₂(H₂O)₄] ⇌ [Zn(CH₂N₅)₂(OH)(H₂O)]⁻ + 2 H₂O + H⁺.", "ωB97M-V": 4.8, "PBE0-D3(BJ)": 6.5, "r²SCAN-D4": 6.8, "LC-ωPBE-D3(BJ)": 5.2}], "agreement": {"margin": 0.5, "all methods": {"on_each_member's_sign": {"agree": 2, "disagree": 0}, "on_each_pair's_order": {"agree": 1, "disagree": 0}}, "PBE0-D3(BJ) against ωB97M-V": {"on_each_member's_sign": {"agree": 2, "disagree": 0}, "on_each_pair's_order": {"agree": 1, "disagree": 0}, "mean_difference": 1.85, "mean_absolute_difference_as_percent_of_the_mean_size": 31.1, "mean_absolute_difference_in_changes_between_members_as_percent_of_their_mean_size": 13.0}, "r²SCAN-D4 against ωB97M-V": {"on_each_member's_sign": {"agree": 2, "disagree": 0}, "on_each_pair's_order": {"agree": 1, "disagree": 0}, "mean_difference": 1.8, "mean_absolute_difference_as_percent_of_the_mean_size": 30.3, "mean_absolute_difference_in_changes_between_members_as_percent_of_their_mean_size": 17.4}, "LC-ωPBE-D3(BJ) against ωB97M-V": {"on_each_member's_sign": {"agree": 2, "disagree": 0}, "on_each_pair's_order": {"agree": 1, "disagree": 0}, "mean_difference": 1.05, "mean_absolute_difference_as_percent_of_the_mean_size": 17.6, "mean_absolute_difference_in_changes_between_members_as_percent_of_their_mean_size": 56.5}}}]}